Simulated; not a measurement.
{"formula": "K3(B12H12)Br", "space_group": "R-3m", "property": "refractive index and optical absorption", "method": {"name": "r²SCAN by independent particles, moved to HSE06's gap, without excitons, local fields, phonons or spin–orbit coupling", "program": "dft", "known_error": "In our tests on 54 crystals with direct gaps over 1.2 eV, it missed the refractive index measured below the gap by 3% on average, while Abbe numbers were about a quarter too high, and absorption near the edge was often only half the measured."}, "notes": ["The onsets rest on HSE06's gap, which is too narrow in such halides, and leave out excitons, which lower a real edge and so take back part of that error. In our tests on five, that gap lay from 1.5 eV under the measured edge of absorption to 0.3 above it.", "The remaining notes are on the crystal's structure and ground state.", "The gap in r²SCAN is typically 20 to 30% too narrow, by our tests."], "caution": "Some of these results are doubtful; see the notes after them.", "structure": {"cell": {"a": 9.975, "c": 11.077}, "sites": [["K", "9d", 0.5, 0, 0.5], ["B", "18h", 0.0591, 0.9409, 0.379], ["B", "18h", 0.0959, 0.9041, 0.5289], ["H", "18h", 0.1006, 0.8994, 0.293], ["H", "18h", 0.1638, 0.8362, 0.5513], ["Br", "3a", 0, 0, 0]], "relaxed_in": "r²SCAN", "starting_structure": "a calculated one from the Materials Project"}, "values": {"refractive_index_at_long_wavelengths": 1.77, "electronic_permittivity": 3.12, "refractive_index_at_589_nm": 1.79, "refractive_index_at_589_nm_by_polarisation": {"across c": 1.8, "along c": 1.79}, "birefringence_at_long_wavelengths": 0.007, "birefringence_at_589_nm": 0.008, "abbe_number": 41, "onset_of_direct_absorption_at_1_per_μm_eV": 6.38, "onset_above_band_gap_eV": 0.2, "onset_of_direct_absorption_at_10_per_μm_eV": 7.17, "direct_absorption_at_589_nm_per_μm": 0, "efficiency_of_an_ideal_solar_cell_0.5_μm_thick_by_direct_absorption_percent": 0.0}, "ground_state": {"method": "r²SCAN", "program": "dft", "energy_above_hull_meV_per_atom": 4, "magnetic_order": "none"}, "notes_on_the_results": {"notes": ["Every transition is moved up by 0.66 eV, which makes the least direct gap 6.25 eV, as in HSE06. The band gap in HSE06 is 6.18 eV, and without phonons nothing is absorbed between the two.", "The transition across r²SCAN's least direct gap, at Γ, is weak: its Kane energy 2|p|²/m is 0.87 eV, as a mean over polarisations (0.00 across c and 2.6 along c). The first transition at that point whose mean Kane energy is 1 eV or more lies 0.13 eV higher.", "Some polarisation reaches 1 per μm at 6.30 eV, and at 6.39 eV all of them do, a spread of 0.09 eV. By axis, it is first reached at 6.39 eV across c and 6.30 eV along c.", "Up to 13 eV, the mean ε₂, smoothed, has peaks of 9.0 at 8.1 eV and 5.6 at 10.6 eV.", "Spin–orbit coupling, which is left out, narrows the band gap by 0.09 eV, and may move the onsets by as much."]}, "run_times": {"this_property": ["HSE06 single point with band energies (28 atoms, 3×3×3 k-mesh, bands at 3 k-points): 16 s on 16 vCPUs (AMD EPYC).", "r²SCAN single point with independent-particle optics, 2 runs (28 atoms, 54 k-points): 15 s (1 k-point for the optics, 53 empty bands) and 5.7 min (79 empty bands) on 4 vCPUs (AMD EPYC).", "Together these used 28 vCPU-minutes."]}}